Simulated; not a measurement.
{"formula": "Li2YbNb2O7", "space_group": "Imm2", "property": "a calculation that gave no result", "of": {"calculation": "a calculation of field gradients", "settings": {"element": "Nb", "spin_orbit": false}}, "method": {"name": "a calculation of field gradients, for the crystal as relaxed in r²SCAN", "program": "dft"}, "notes": ["The remaining notes are on the crystal's structure and ground state.", "r²SCAN binds trivalent Yb too weakly, by about 0.6 eV for each Yb atom beyond its usual error, and divalent YbCl₂ by 0.4, in our tests against measurement. It also puts Yb's filled 4f levels too high, which narrows the gap of a compound of divalent Yb or closes it.", "Without a U, r²SCAN can turn an insulating oxide or halide with moments into a metal.", "r²SCAN can give a metal moments that are too large, or that the real one lacks, and can choose the wrong order."], "caution": "The crystal's structure or ground state is in some doubt; see the notes after the results.", "structure": {"cell": {"a": 3.925, "b": 18.039, "c": 3.965}, "sites": [["Li", "4d", 0, 0.2534, 0], ["Yb", "2a", 0, 0, 0.4178], ["Nb", "4d", 0, 0.386, 0.4804], ["O", "2b", 0, 0.5, 0.5401], ["O", "4d", 0, 0.098, -0.0077], ["O", "4d", 0, 0.2822, 0.5043], ["O", "4d", 0, 0.398, -0.0027]], "relaxed_in": "r²SCAN", "starting_structure": "a calculated one from the Alexandria database"}, "ground_state": {"method": "r²SCAN", "program": "dft", "energy_above_hull_meV_per_atom": 52, "magnetic_order": "ferromagnetic", "kind_of_order_is_decided_in_this_method": false}, "notes_on_the_results": {"notes": ["The electrons settled in another state when they were calculated again.", "The remaining notes are on the crystal's structure and ground state.", "The magnetic order is undecided, since the lowest states are too close to rank with confidence.", "Spin–orbit coupling takes the ground state's largest spin moment from 0.30 to 0.19 μB."]}, "run_times": {"this_calculation": ["r²SCAN single point with electric field gradients, 3 runs (12 atoms, spin-polarised): from 2.2 min (640 k-points) to 3.4 min (1,280 k-points) on 16 vCPUs (Intel Xeon), summing to 8.1 min."]}}